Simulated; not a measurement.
{"formula": "TaVO5", "space_group": "Pnma", "property": "vacancy", "of": {"defect": "Ta vacancy", "charge": 0}, "method": {"name": "r²SCAN supercell, relaxed in a fixed cell", "program": "dft", "known_error": "In 25 pure metals the vacancy's energy was 0.3 eV from the measured one on average and up to 1.1 eV off, and five vacancies other than O's in compounds with a gap were 0.2 to 1.1 eV too low; no alloy or metallic compound was checked, and of magnetic compounds only two oxides, whose O vacancies were 0.3 and 0.9 eV too high."}, "notes": ["It is in a supercell of 112 atoms that repeats every 13.1 Å.", "In the compound the chemical potential of Ta is at most its element's, and wherever it is lower, the vacancy costs less by as much.", "Only the neutral defect was calculated, though in a crystal with a gap a charged one may cost less.", "The values leave out spin–orbit coupling.", "The remaining notes are on the crystal's structure and ground state.", "In our tests on thirteen oxides of pentavalent V, the gap in r²SCAN was from 13% narrower than the measured one to 30% wider, and more often wider."], "caution": "Some of these results are doubtful; see the notes after them.", "values": {"formation_energy_with_its_atom_put_in_its_element_eV": 16.14, "the_same_with_no_atom_moved_eV": 21.13, "element_as": "bcc Ta (space group Im-3m)", "change_of_net_moment_muB": 1.0}, "structure": {"cell": {"a": 11.895, "b": 5.55, "c": 6.974}, "sites": [["Ta", "4c", 0.0586, 0.25, 0.1573], ["V", "4c", 0.3456, 0.25, 0.9702], ["O", "4a", 0, 0, 0], ["O", "4c", 0.2046, 0.25, 0.0275], ["O", "4c", 0.423, 0.25, 0.1771], ["O", "8d", 0.1237, -0.0005, 0.342]], "relaxed_in": "r²SCAN", "starting_structure": "a measured one from the Crystallography Open Database"}, "ground_state": {"method": "r²SCAN", "program": "dft", "energy_above_hull_meV_per_atom": 0, "magnetic_order": "none"}, "notes_on_the_results": {"notes": ["Relaxing moves the nearest atoms: 6 O by between 0.48 Å inwards and 0.18 Å outwards. The distances that shorten by 0.4 Å or more, to under 3.6 Å, are 1 O–O from 2.77 to 1.20 Å and 2 O–O from 3.94 to 3.36 Å.", "Some of its spins oppose each other, with up to 0.6 μB on one atom. The crystal's gap in r²SCAN is 2.56 eV, and the vacancy leaves 1.0 empty states in it, about 0.7 eV above the valence band.", "Many real oxides, nitrides and halides trap a hole on one or two anions beside a cation's vacancy, and a functional without exact exchange tends to spread it. So such a vacancy's empty levels may lie much deeper in the gap, and nothing here shows that it is a shallow acceptor.", "A learned potential (PET-OMat) finds the crystal itself ready to distort, which may be its own error, so DFT started from the undistorted crystal. There was no general search for other minima, and one may be lower. Six further starting structures for DFT had a new bond or two between the vacancy's anions. Those gave no clearly lower form. Also relaxed: the same site from a starting structure with bonded anions, 0.63 eV higher (its largest move is O's 1.71 Å, its shortest new contact is O–O at 1.29 Å and its highest filled level lies about 1.8 eV above the valence band); the same site from a starting structure with bonded anions, 2.29 eV higher (its largest move is O's 1.46 Å and its shortest new contact is O–O at 1.30 Å); the same site from a starting structure with bonded anions, 2.45 eV higher (its largest move is O's 1.44 Å and its shortest new contact is O–O at 1.30 Å); the same site from a starting structure with bonded anions, 2.64 eV higher."]}, "run_times": {"this_property": ["The learned potential PET-OMat, relaxations of a supercell with a vacancy (111 atoms, 1 defect position): 6.2 min on 16 vCPUs (AMD EPYC).", "r²SCAN relaxation in a fixed cell, 16 runs (4 k-points): from 67 s (112 atoms, 8 steps) to 8.7 min (111 atoms, spin-polarised, 28 steps) on 16 vCPUs (AMD EPYC), summing to 61 min.", "r²SCAN single point, 18 runs (111 atoms, spin-polarised): from 56 s to 2.7 min (both of those: 4 k-points) on 16 vCPUs (AMD EPYC), summing to 25 min.", "r²SCAN single point, 2 runs (28 atoms): 15 s (16 k-points) and 20 s (32 k-points) on 4 vCPUs (AMD EPYC).", "Together these used 24 vCPU-hours.", "Its runs, timed or not, include those on the perfect crystal, but not any shared ones behind its element's energy."]}}